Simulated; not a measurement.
{"defect": "a vacancy of O", "place": "0.9 Å into the amorphous SiO₂ from interface 1, the upper (001) face of Si₀.₇₅Ge₀.₂₅ under SiO₂", "stack": "HfO₂/SiO₂ on Si₀.₇₅Ge₀.₂₅(001)", "series": ["the O vacancy in a stack of HfO₂/SiO₂ on Si₀.₇₅Ge₀.₂₅(001), by its depth at interface 1, the upper (001) face of Si₀.₇₅Ge₀.₂₅ under SiO₂"], "model": "The clean cell has 289 atoms and is 10.9 × 10.9 Å in the plane. It repeats 16 Å of Si₀.₇₅Ge₀.₂₅, 6 Å of amorphous SiO₂, 10 Å of amorphous HfO₂ and 6 Å of amorphous SiO₂, with no vacuum. The cell is a periodic stack of 16 Å of Si₀.₇₅Ge₀.₂₅(001), at Si's r²SCAN lattice in the plane, and 10 Å of amorphous HfO₂, of about 9.5 g/cm³, with 6 Å of amorphous SiO₂ between them on each side. The alloy is ordered, and its outermost plane on each face is all Si. The channel's two faces have 24 Si–O and 4 Si–H bonds, and 2 Si–Si between their own atoms. The film has just enough oxygen to close every shell. The learned potentials NEP89 and PET-MAD melted the film and cooled it over about 160 ps, with restraints that kept the faces' chosen bonds, the layers and a small dipole, and kept it from crystallising. It was chosen from several such quenches for a clean gap and a weak field in the channel, in r²SCAN, as HfO₂/SiO₂ on Si(001), whose elements were then changed. r²SCAN made and undid 12 defects in it, to let it settle, and relaxed its atoms and its period. A real interface has many local structures, and this is only one model.", "method": "Plane-wave PAW DFT in our DFT code, with waves that fade out about a cutoff of 510 eV and end at 561, the one k-point (¼, ¼, ¼) and 0.01 eV of Gaussian smearing. The meta-GGA r²SCAN and the screened hybrid HSE06 each relaxed all the atoms, at a fixed lattice. The learned potential PET-MAD, which knows no charge, relaxed 48 starts near this site and proposed 13 forms. Rough neutral single points, and then the relaxed states' orbitals, suggested which charges could be stable with the Fermi level between about -1.6 and 2.5 eV on HSE06's scale below. No charge past ±4 was tried, nor past ±2 in a cell that differs from the clean one only by an O atom or an added H. r²SCAN relaxed the likeliest forms, and some that were built by rule, with the charge +2, +1, 0, −1 or −2. In each charge that it held, it also relaxed any new form among the lowest two that another learned potential found from those forms and 32 or more distortions. That search had two rounds, whose starts and forms are counted together, repeats included. The second had more and other distortions, and handed up to twice as many forms to r²SCAN. HSE06 relaxed the lowest of them and further starts, with the charge 0. Each charge's lowest state was then solved again, in every functional, with a free spin and a search for lower electronic states. A charge counts only if it stays at the defect. Its periodic images are removed by this study's own solution of Komsa and Pasquarello's model, with a Gaussian charge and a fitted dipole between layers of calculated permittivity, lined up at the far atoms. As a check, HSE06 relaxed each state again in a cell of twice the area, without that search. A layer's band edges are calculated apart, in the same functional on a k-mesh, and lined up by the potential at its inner atoms. They are the bulk material's, and lack a thin layer's confinement, though a monolayer's are those of the lone sheet. A crystal's have r²SCAN's shift from spin–orbit coupling, which nothing else has, and a glass's lie in the tails of its bands. No energy has vibrations or temperature.", "known_errors": "Against 10 measured levels of dangling bonds at Si and SiC under SiO₂, HSE06 was 0.58 eV off on average (28% of the gap). That failed our check, as it did no better between like cases than predicting no change. On Si its +1/0 levels were on average 0.31 eV too low (28%), and its 0/−1 levels 0.13 eV too high (12%). On SiC those of a C adatom over a second-layer C, which may not be the measured centre, were 2.01 eV too high (62%). Against 46 measured levels of main-group defects in bulk crystals, placed in the middle of such stacks' channels, HSE06 gave a value for 43, and was 0.13 eV off on average (7% of the gap). That missed our marks, but beat predicting no change between like cases. Against 24 measured levels of transition metals placed likewise, HSE06 was 0.18 eV off on average (13% of the gap). That passed our check. Against 9 measured levels in insulators, which are less surely assigned, HSE06 gave a value for 7, and was 0.54 eV off on average (8% of the insulator's calculated gap), mostly too low. That missed our marks, but beat predicting no change between like cases. Against 36 measured valence offsets at insulators, HSE06 was 0.73 eV off on average (36% of their size), mostly too low. That missed our marks, but beat predicting no change between like cases. HSE06's isotropic hyperfine couplings were a median of 22% from 9 measured ones. That missed our marks, but beat predicting no change between like cases. This stack's HSE06 barrier for holes from amorphous HfO₂ into amorphous SiO₂, as a mean over its interfaces, is 0.54 eV (53%) under the median of 2 laboratories' measurements. A 4×4 k-mesh moved r²SCAN's formation energies of seven defects by up to 0.03 eV (about 1%) in a stack on Si that is 12 Å wide, and a Si vacancy's by 0.18 eV (about 5%) in one of 11 Å. The search for forms had one round unless the method says two, and it can miss a lower one, above all in a glass. After one round, a harder search put some charge over 0.1 eV lower in r²SCAN in 18 of 70 random defects, by 0.55 eV on average (19% of those formation energies) and up to 1.3. After two, a third round did so in 8 of 50 others, by 0.47 eV on average (23% of those formation energies) and up to 1.0. A state with fewer than two unpaired electrons had our DFT code's light search for lower electronic states, and its standard one lowered none of 180 such states. In 139 defects, VASP's r²SCAN levels on the same structures differed by 0.02 eV on average (0.8% of the first layer's HSE06 gap).", "notes": ["Other charges were tried only in r²SCAN, which gave none that HSE06 took up. This cell can't show a shallow level.", "The defect may have further levels in its own layer's wider gap, since a charge whose orbital lies in the bands of Si₀.₇₅Ge₀.₂₅ can't be kept on it here."], "conventions": "Edges, levels and orbitals count from each functional's own valence edge of Si₀.₇₅Ge₀.₂₅, where that layer comes nearest to the defect. A formation energy has the Fermi level there, and exchanges atoms with O₂ molecules. Atoms keep their numbers in the clean stack. The near atoms' places count from the defect's centre, with z across the layers. Each is at its periodic image nearest that, so a bond may cross the cell's edge. An IAO charge is an atom's charge in our DFT code's intrinsic atomic orbitals.", "the_site_in_the_clean_stack_in_HSE06": {"atoms": [{"atom": "O100", "bonds_angstrom": ["Si 1.634", "Si 1.644"], "bond_angles_degrees": [133.6], "iao_charge": -0.91}], "distances_between_its_neighbours_angstrom": [3.01]}, "band_edges_eV": {"HSE06": {"Si₀.₇₅Ge₀.₂₅": {"valence": 0.0, "conduction": 0.91}, "amorphous SiO₂": {"valence": -4.15, "conduction": 3.32}, "amorphous HfO₂": {"valence": -3.45, "conduction": 2.1}}, "HISS": {"Si₀.₇₅Ge₀.₂₅": {"valence": 0.0, "conduction": 1.17}, "amorphous SiO₂": {"valence": -4.67, "conduction": 3.87}, "amorphous HfO₂": {"valence": -3.9, "conduction": 2.45}}, "TASK": {"Si₀.₇₅Ge₀.₂₅": {"valence": 0.0, "conduction": 0.84}, "amorphous SiO₂": {"valence": -3.92, "conduction": 4.58}, "amorphous HfO₂": {"valence": -3.18, "conduction": 2.13}}, "r²SCAN": {"Si₀.₇₅Ge₀.₂₅": {"valence": 0.0, "conduction": 0.57}, "amorphous SiO₂": {"valence": -3.54, "conduction": 2.82}, "amorphous HfO₂": {"valence": -2.92, "conduction": 1.53}}, "G₀W₀ from HSE06, in the bulk crystal, on HSE06's scale, with no like correction to the defect's levels": {"known_error": "G₀W₀'s edges aren't shown to be better than the hybrids'. It has no vertex terms or vibrations, its gap of Si is 1.41 eV, or 26% over the 1.12 measured at room temperature, and a start from r²SCAN made seven crystals' gaps 6 to 15% narrower.", "Si₀.₇₅Ge₀.₂₅": {"valence": -0.55, "conduction": 0.63}}}, "lowest held charges as the Fermi level rises through the gap of Si₀.₇₅Ge₀.₂₅": {"HSE06": ["0"], "HISS": ["0"], "TASK": ["0"], "r²SCAN": ["0"]}, "charge_states": [{"charge": "0", "formation_energy_eV": {"HSE06": 5.27, "HISS": 5.66, "r²SCAN": 5.43}, "in_HSE06": {"net_spin_moment_mu_B": 0, "atoms": [{"atom": "Si275", "bonds_angstrom": {"O205": 1.626, "O214": 1.63, "O103": 1.649, "Si89": 2.482}, "bond_angles_degrees": [99.5, 106.1, 106.7, 108.8, 112.8, 121.9], "iao_charge": 1.46, "iao_charge_in_the_clean_stack": 1.83}, {"atom": "Si89", "bonds_angstrom": {"O98": 1.654, "Si83": 2.348, "Si86": 2.437, "Si275": 2.482}, "bond_angles_degrees": [95.9, 96.4, 99.2, 101.4, 108.2, 151.7], "iao_charge": 0.45, "iao_charge_in_the_clean_stack": 1.06}], "distances_across_the_defect_angstrom": {"Si275–Si89": 2.48}, "new_bonds_angstrom": {"Si89–Si275": 2.48}, "largest_move_of_a_host_atom_angstrom": {"within 5 Å": 0.32, "beyond": 0.14}, "included_correction_for_periodic_images_eV": 0.0, "near_atoms_angstrom": {"Si275": [0.97, -0.7, 0.75], "Si89": [0.31, 0.68, -1.2], "O205": [-0.07, -1.73, 1.46], "O98": [1.31, 1.95, -0.88], "O214": [1.63, 0.18, 1.95], "O103": [2.19, -1.57, 0.07], "Si83": [1.34, -0.67, -2.82], "O107": [-2.37, -2.12, 0.37], "Si175": [-1.41, -2.61, 1.59], "Si86": [-1.37, 1.84, -2.54], "Si92": [2.99, -1.52, -1.4], "Si254": [1.73, 1.47, 2.93], "O156": [0.21, 1.94, 3.3], "Si96": [-2.96, -2.43, -1.13], "Si90": [2.34, 3.1, -1.44], "O120": [2.37, 2.68, 2.1], "O105": [-3.02, 2.86, -0.03]}}, "change of HSE06's formation energy in a cell of twice the area, eV": 0.02, "higher_forms_without_the_electronic_search": {"r²SCAN": [{"eV_higher": 1.29, "net_spin_moment_mu_B": 0, "new_bonds_angstrom": {"Si83–Si86": 2.47, "Si89–Si92": 2.39, "Si89–Si275": 2.33}, "broken_bonds_angstrom": {"Si83–Si92": 3.76, "Si86–Si89": 3.77}}]}}], "to_add_to_HSE06's_formation_energies_eV": {"with O from amorphous SiO₂ that is in equilibrium with the element Si": -4.29}, "charges_tried_and_not_held": {"r²SCAN": {"+2": "a hole lay in the stack's own filled states, wholly or in part", "+1": "a hole lay in the stack's own filled states, wholly or in part", "−1": "an electron lay in the stack's own empty states, wholly or in part", "−2": "an electron lay in the stack's own empty states, wholly or in part"}}, "agreement_of_the_functionals": {"formation_energies_of_one_sign": "1 of 1"}, "run_times": ["r²SCAN relaxation in our DFT code, 11 runs (288 to 289 atoms): 197 to 1,367 s each on 16 vCPUs (AMD EPYC, AMD EPYC 9755, Intel Xeon, Intel Xeon 6975P-C).", "search of the defect's forms with the learned potential PET-MAD, 2 runs (288 atoms): 310 to 478 s each on 16 vCPUs (AMD EPYC).", "r²SCAN single point with a search for lower states in our DFT code, 2 runs (288 to 289 atoms): 242 to 515 s each on 32 vCPUs (AMD EPYC, Intel Xeon).", "r²SCAN rough single points on the proposed forms in our DFT code, 3 runs (288 atoms): 187 to 432 s each on 16 vCPUs (AMD EPYC 9755, Intel Xeon).", "r²SCAN relaxation in our DFT code, 4 runs (288 atoms): 507 to 974 s each on 32 vCPUs (AMD EPYC, AMD EPYC 9755, Intel Xeon).", "relaxations with a learned potential, and not DFT, 2 runs (288 atoms): 5 to 15 s each on one shared H100.", "HSE06 relaxation in our DFT code, 2 runs (288 to 289 atoms): 480 to 642 s each on 32 vCPUs (AMD EPYC).", "HSE06 single point with a search for lower states in our DFT code (289 atoms): 87 s on one H200.", "HSE06 single point with a search for lower states in our DFT code (288 atoms): 78 s on one H100.", "HISS single point with a search for lower states in our DFT code, 2 runs (288 to 289 atoms): 96 to 105 s each on one H100.", "TASK single point with a search for lower states in our DFT code, 2 runs (288 to 289 atoms): 222 to 324 s each on 32 vCPUs (AMD EPYC).", "HSE06 relaxation in our DFT code, 2 runs (577 to 578 atoms): 74 to 82 s each on one H100."]}